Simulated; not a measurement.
{"formula": "Ag2NiMnO4", "space_group": "P2/m", "property": "Bader charges", "method": {"name": "r²SCAN+U (U = 2.4 eV on Ni and 1.7 eV on Mn), with Bader's analysis of the density", "program": "our DFT code", "known_error": "In our tests on over 100 crystals, our DFT code's and VASP's mean charges of an element differed by 0.01 e in the median, and by about 0.3 e at most, in perchlorates, where our DFT code's match a calculation with all the electrons."}, "notes": ["A Bader charge is not an oxidation state: in a salt it's usually smaller, and in an alloy it also counts how the atoms share the space.", "Our own script averages the atoms' charges, and gives any maximum of the density on a bond between two like atoms of a non-metal or metalloid to those atoms.", "The remaining notes are on the crystal's structure and ground state.", "In our tests on oxides, the gap in r²SCAN with a U missed measured ones by 0.5 eV on average, and was about as often too wide as too narrow.", "r²SCAN+U can choose the wrong magnetic order, or give one to a crystal that really has none."], "caution": "The crystal's structure or ground state is in some doubt; see the notes after the results.", "structure": {"cell": {"a": 5.189, "b": 2.948, "c": 6.424, "beta": 106.51}, "sites": [["Ag", "1a", 0, 0, 0], ["Ag", "1e", 0.5, 0.5, 0], ["Ni", "1f", 0, 0.5, 0.5], ["Mn", "1g", 0.5, 0, 0.5], ["O", "2m", 0.1325, 0, 0.3378], ["O", "2n", 0.4094, 0.5, 0.6615]], "relaxed_in": "r²SCAN+U (U = 2.4 eV on Ni and 1.7 eV on Mn)", "starting_structure": "a calculated one, made by putting other elements into a structure from the Materials Project or the Crystallography Open Database and relaxing it with the learned potential PET-OMat"}, "values": {"mean_charges_e": {"Ag": 0.54, "Ni": 1.33, "Mn": 1.99, "O": -1.1}, "mean_basin_volumes_Å3": {"Ag": 17.6, "Ni": 8.6, "Mn": 6.8, "O": 10.9}}, "ground_state": {"method": "r²SCAN+U", "program": "our DFT code", "energy_above_hull_meV_per_atom": 0, "magnetic_order": "antiferromagnetic"}, "notes_on_the_results": {"notes": ["The remaining notes are on the crystal's structure and ground state.", "In rougher runs, whose k-points may differ, another magnetic order has nearly the lowest one's energy, and a gap in r²SCAN+U that is about 0.4 eV narrower."]}, "run_times": {"this_property": ["Our DFT code, r²SCAN+U single point with Bader charges (16 atoms, 480 k-points, spin-polarised): 46 s on 16 vCPUs (AMD EPYC)."]}}